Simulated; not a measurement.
{"formula": "SrIn2O4", "space_group": "Fd-3m", "property": "electronic permittivity and Born charges", "method": {"name": "HSE06 perturbation theory, with the ions held, on the structure from r²SCAN", "program": "dft", "known_error": "In our tests of HSE06 on 19 crystals without moments, the electronic permittivity was typically 2% from the measured one, and at worst 35% too low."}, "notes": ["The indices and the reflectance, at normal incidence, hold well below the gap and above the vibrations, and the polarisability is by Clausius and Mossotti's relation.", "Tensors have x along a and y in the plane of a and b, and a Born tensor is that of the atom at its site's listed position, with a row for each direction of the field.", "The structure's stability wasn't tested in HSE06.", "The remaining notes are on the crystal's structure and ground state.", "The gap of an oxide of Zn, Cd, In or tetravalent Sn in r²SCAN is often half the real one."], "values": {"electronic_permittivity": 3.58, "refractive_index": 1.89, "principal_refractive_indices": [1.892, 1.892, 1.892], "birefringence": 0.0, "reflectance_below_the_gap": 0.095, "electronic_polarisability_Å3_per_formula_unit": 11.7, "electronic_permittivity_tensor": [[3.58, 0, 0], [0, 3.58, 0], [0, 0, 3.58]], "born_charges_e": [{"site": "Sr", "mean": 2.46}, {"site": "In", "mean": 3.1, "tensor": [[3.1, 0.5, 0.5], [0.5, 3.1, 0.5], [0.5, 0.5, 3.1]]}, {"site": "O", "mean": -2.17, "tensor": [[-2.17, -0.06, -0.06], [-0.06, -2.17, -0.06], [-0.06, -0.06, -2.17]]}]}, "structure": {"origin_choice": 2, "cell": {"a": 9.471}, "sites": [["Sr", "8a", 0.125, 0.125, 0.125], ["In", "16d", 0.5, 0.5, 0.5], ["O", "32e", 0.2681, 0.2681, 0.2681]], "relaxed_in": "r²SCAN", "starting_structure": "a calculated one from the Alexandria database"}, "ground_state": {"method": "r²SCAN", "program": "dft", "energy_above_hull_meV_per_atom": 60, "magnetic_order": "none"}, "notes_on_the_results": {"notes": ["The remaining notes are on the crystal's structure and ground state.", "The crystal lies 60 meV per atom above another structure of this formula, a measured one (COD 2002261) in space group Pnma."]}, "run_times": {"this_property": ["HSE06 single point (14 atoms, 3×3×3 k-mesh): 14 s on 16 vCPUs (AMD EPYC).", "HSE06 DFPT permittivity and Born charges with their ground state (14 atoms, 3×3×3 k-mesh, further k-points of its own for the field's response): 34 s on 16 vCPUs (AMD EPYC).", "Together these used 13 vCPU-minutes."]}}